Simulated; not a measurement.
{"series": "Core levels of the products of the adsorption of the compounds MCl4 on bare monoclinic HfO₂(-111)", "what_changes": "the central atom M", "about": "These values are gathered from the members' own records, and the series may have further members that aren't given here. A pair of members is compared in the methods that have both. The methods disagree on it if two put it in opposite orders, each by more than any stated margin, and it's otherwise too close to tell if one is within that margin. Signs are counted likewise. A percentage is null where the mean size is within the margin. Agreement between methods doesn't show that they're right.", "quantities": [{"quantity": "shift of the named atom's line from the free molecule's, in eV", "methods_and_checks": ["Plane-wave PAW DFT in VASP 6.6.1, as the difference of total energies with and without a core hole, corrected on a surface for the hole's periodic images. Each functional takes the same structure, which r²SCAN+rVV10 in our DFT code relaxed, mostly from a learned potential's proposal. Each element's binding energies are tied to one measured line, so the functionals' agreement on their size shows little, and it's their changes between members that test them. The runs have a frozen core, and on our test molecules r²SCAN's 2p shifts of Al, Si, P and S were on average 6 to 7% larger than all-electron PySCF's, by up to 0.6 eV, and some metals' were off by as large a share or more. A small shift whose initial- and final-state parts nearly cancel can be off by a larger one. A member with unlike atoms of an element gives the sort that its note names. Unless the quantity names an element, that atom can be of another element from one member to the next, as the one that binds comes first. Outside metals each face has its own zero, its vacuum level, so a change of binding energy between faces includes that of their potentials, and spectra wouldn't show it as it stands. Members can differ in their site and coverage, and their own records have the known errors."], "members": [{"member": "SiCl4", "note": "2p3/2 of Si in Cl3Si, bonded to 3 Cl, and to O of the surface; counted from free SiCl4's Si bonded to 4 Cl; its sort is unchecked against measurements", "r²SCAN": -1.17, "HSE06": -1.15, "PBEsol": -1.2}, {"member": "GeCl4", "note": "3d5/2 of Ge in Cl3Ge, bonded to 3 Cl, and to O of the surface; counted from free GeCl4's Ge bonded to 4 Cl; its own record has a doubt; its sort is unchecked against measurements. Its energy was slow to settle, probably as electrons drifted into a level that the hole pulls down, so every functional's value may include some or all of that transfer.", "HSE06": -1.09, "PBEsol": -1.2}]}, {"quantity": "Cl 2p3/2 binding energy from the clean face's vacuum level, in eV", "methods_and_checks": ["Plane-wave PAW DFT in VASP 6.6.1, as the difference of total energies with and without a core hole, corrected on a surface for the hole's periodic images. Each functional takes the same structure, which r²SCAN+rVV10 in our DFT code relaxed, mostly from a learned potential's proposal. Each element's binding energies are tied to one measured line, so the functionals' agreement on their size shows little, and it's their changes between members that test them. The runs have a frozen core, and on our test molecules r²SCAN's 2p shifts of Al, Si, P and S were on average 6 to 7% larger than all-electron PySCF's, by up to 0.6 eV, and some metals' were off by as large a share or more. A small shift whose initial- and final-state parts nearly cancel can be off by a larger one. A member with unlike atoms of an element gives the sort that its note names. Unless the quantity names an element, that atom can be of another element from one member to the next, as the one that binds comes first. Outside metals each face has its own zero, its vacuum level, so a change of binding energy between faces includes that of their potentials, and spectra wouldn't show it as it stands. Members can differ in their site and coverage, and their own records have the known errors."], "members": [{"member": "SiCl4", "note": "2p3/2 of Cl, bonded to 2 Hf of the surface; its sort is unchecked against measurements", "r²SCAN": 203.48, "HSE06": 203.48, "PBEsol": 203.54}, {"member": "GeCl4", "note": "2p3/2 of Cl, bonded to 2 Hf of the surface; its sort is unchecked against measurements", "r²SCAN": 203.51, "HSE06": 203.51, "PBEsol": 203.57}], "agreement": {"margin": 0.1, "all methods": {"on_each_member's_sign": {"agree": 2, "disagree": 0}, "on_each_pair's_order": {"agree": 0, "disagree": 0, "too_close_to_tell": 1}}, "HSE06 against r²SCAN": {"on_each_member's_sign": {"agree": 2, "disagree": 0}, "on_each_pair's_order": {"agree": 0, "disagree": 0, "too_close_to_tell": 1}, "mean_difference": 0.0, "mean_absolute_difference_as_percent_of_the_mean_size": 0.0, "mean_absolute_difference_in_changes_between_members_as_percent_of_their_mean_size": null}, "PBEsol against r²SCAN": {"on_each_member's_sign": {"agree": 2, "disagree": 0}, "on_each_pair's_order": {"agree": 0, "disagree": 0, "too_close_to_tell": 1}, "mean_difference": 0.06, "mean_absolute_difference_as_percent_of_the_mean_size": 0.0, "mean_absolute_difference_in_changes_between_members_as_percent_of_their_mean_size": null}}}, {"quantity": "shift from the substrate's own line, of a surface atom that the species has changed, in eV", "methods_and_checks": ["Plane-wave PAW DFT in VASP 6.6.1, as the difference of total energies with and without a core hole, corrected on a surface for the hole's periodic images. Each functional takes the same structure, which r²SCAN+rVV10 in our DFT code relaxed, mostly from a learned potential's proposal. Each element's binding energies are tied to one measured line, so the functionals' agreement on their size shows little, and it's their changes between members that test them. The runs have a frozen core, and on our test molecules r²SCAN's 2p shifts of Al, Si, P and S were on average 6 to 7% larger than all-electron PySCF's, by up to 0.6 eV, and some metals' were off by as large a share or more. A small shift whose initial- and final-state parts nearly cancel can be off by a larger one. A member with unlike atoms of an element gives the sort that its note names. Unless the quantity names an element, that atom can be of another element from one member to the next, as the one that binds comes first. Outside metals each face has its own zero, its vacuum level, so a change of binding energy between faces includes that of their potentials, and spectra wouldn't show it as it stands. Members can differ in their site and coverage, and their own records have the known errors."], "members": [{"member": "SiCl4", "note": "4f7/2 of surface Hf bonded to 6 O, and to Cl of the species; its sort is unchecked against measurements", "r²SCAN": 0.13, "HSE06": 0.13, "PBEsol": 0.11}, {"member": "GeCl4", "note": "4f7/2 of surface Hf bonded to 6 O, and to Cl of the species; its sort is unchecked against measurements", "r²SCAN": 0.11, "HSE06": 0.12, "PBEsol": 0.1}], "agreement": {"margin": 0.1, "all methods": {"on_each_member's_sign": {"agree": 1, "disagree": 0, "too_close_to_tell": 1}, "on_each_pair's_order": {"agree": 0, "disagree": 0, "too_close_to_tell": 1}}, "HSE06 against r²SCAN": {"on_each_member's_sign": {"agree": 2, "disagree": 0}, "on_each_pair's_order": {"agree": 0, "disagree": 0, "too_close_to_tell": 1}, "mean_difference": 0.005, "mean_absolute_difference_as_percent_of_the_mean_size": 4.2, "mean_absolute_difference_in_changes_between_members_as_percent_of_their_mean_size": null}, "PBEsol against r²SCAN": {"on_each_member's_sign": {"agree": 1, "disagree": 0, "too_close_to_tell": 1}, "on_each_pair's_order": {"agree": 0, "disagree": 0, "too_close_to_tell": 1}, "mean_difference": -0.015, "mean_absolute_difference_as_percent_of_the_mean_size": 12.5, "mean_absolute_difference_in_changes_between_members_as_percent_of_their_mean_size": null}}}]}